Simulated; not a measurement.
{"formula": "Pd9PtSb2", "space_group": "P4/mmm", "property": "electric field gradients and quadrupole couplings", "method": {"name": "r²SCAN", "program": "our DFT code", "known_error": "These runs use's own PAW data, which differ from the ground state's."}, "notes": ["The gradients are for atoms at rest. Vzz is the tensor's principal value of largest size. A coupling is the size of eQVzz/h, for the isotope's tabulated quadrupole moment Q (Stone, IAEA, INDC(NDS)-0833, 2021). A site's number counts its element's sites in the structure's order.", "Spin–orbit coupling is left out, which can move the gradients at and beside Pt and Sb. In our tests it moved some heavy elements' by next to nothing, and Bi's in Bi₂Se₃ by over half.", "We haven't compared a gradient at Pt with measurement, so the known error doesn't cover it."], "caution": "Some of these results are doubtful; see the notes after them.", "values": {"sites": {"Pd1": {"Vzz_1e21_V_per_m2": null}, "Pd2": {"Vzz_1e21_V_per_m2": -8.6, "asymmetry": 0.15, "isotope": "105Pd", "quadrupole_coupling_size_MHz": 137, "highest_NQR_line_MHz": 41.0}, "Pd3": {"Vzz_1e21_V_per_m2": -9.26, "asymmetry": 0.0, "isotope": "105Pd", "quadrupole_coupling_size_MHz": 148, "highest_NQR_line_MHz": 44.4}, "Pd4": {"Vzz_1e21_V_per_m2": -4.61, "asymmetry": 0.22, "isotope": "105Pd", "quadrupole_coupling_size_MHz": 73.5, "highest_NQR_line_MHz": 21.9}, "Pt": {"Vzz_1e21_V_per_m2": -8.97, "asymmetry": 0.0, "Vzz_axis": "along c"}, "Sb": {"Vzz_1e21_V_per_m2": -3.49, "asymmetry": 0.0, "isotope": "121Sb", "quadrupole_coupling_size_MHz": 45.8, "highest_NQR_line_MHz": 13.7}}}, "structure": {"cell": {"a": 3.99, "c": 11.905}, "sites": [["Pd", "1a", 0, 0, 0], ["Pd", "2e", 0, 0.5, 0.5], ["Pd", "2g", 0, 0, 0.3345], ["Pd", "4i", 0, 0.5, 0.1647], ["Pt", "1c", 0.5, 0.5, 0], ["Sb", "2h", 0.5, 0.5, 0.3234]], "relaxed_in": "r²SCAN", "starting_structure": "a calculated one from the Alexandria database"}, "ground_state": {"method": "r²SCAN", "program": "our DFT code", "energy_above_hull_meV_per_atom": 37, "magnetic_order": "none"}, "notes_on_the_results": {"notes": ["In 10²¹ V/m², Vzz comes out as −1.83 (asymmetry 0.00) at Pd1. That isn't given as a value, since it changes much with the k-points.", "By Löwdin's projections in our DFT code, Pt's d orbitals hold 9.07 electrons, and dxy + dx²−y² − (dxz + dyz)/2 − dz² is −0.15, with z along the axis of Vzz. These counts move charge from anions to cations, so they compare only between sites with like neighbours, and to about 0.03 electron. A positive imbalance makes Vzz more positive, but uneven p orbitals, which aren't counted, often outweigh it.", "The gradient at Pd2, Pd3, Pd4 and Pt is what is left of large parts that cancel. In our repeats of gradients over 0.3 × 10²¹ V/m² that passed our other checks, our DFT code's and VASP's sizes differed by over a quarter at 3 of 36 sites of Pd.", "At Pd2, Pd3, Pd4 and Sb, a coarser mesh of k-points may change the gradient by up to a quarter, or by 0.04 × 10²¹ V/m² where it is small."]}, "run_times": {"this_property": ["Our DFT code, r²SCAN single point with electric field gradients (12 atoms, 968 k-points): 47 s on 4 vCPUs (Intel Xeon).", "Our DFT code, r²SCAN single point with electric field gradients on a coarser k-mesh as a check (12 atoms, 486 k-points): 29 s on 4 vCPUs (Intel Xeon).", "Our DFT code, r²SCAN single point (12 atoms, 486 k-points): 57 s on 4 vCPUs (Intel Xeon).", "Together these used 8.9 vCPU-minutes."]}}